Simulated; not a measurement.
{"series": "on α-cristobalite SiO₂(101) with 4.9 single silanols per nm²: first SiH₂(NHtBu)₂ binds at O–H and loses NHtBu as tBuNH₂; and in this step H₂O replaces the grafted group's NHtBu with OH, releasing tBuNH₂, with or without a helper, whose own adsorption counts in energies from the gas", "what_changes": "the helping molecule", "about": "These values are gathered from the members' own records, and the series may have further members that aren't given here. A pair of members is compared in the methods that have both. The methods disagree on it if two put it in opposite orders, each by more than any stated margin, and it's otherwise too close to tell if one is within that margin. Signs are counted likewise. A percentage is null where the mean size is within the margin. Agreement between methods doesn't show that they're right.", "quantities": [{"quantity": "the adsorption energy, in eV", "methods_and_checks": ["Plane-wave PAW DFT on slabs in the DFT code, with no zero-point terms. A learned potential proposed the structures, r²SCAN+rVV10 converged them, and any other method is a single point on those. This sort of step missed our check against measurements. Against 4 measured apparent activation energies, of silanes with silica's OH and of water with Al–CH₃, with zero-point terms added, r²SCAN+rVV10 was off by 0.27 eV on average (31% of their mean size), and too low in 2. On the same structures the error was 0.26 eV (30%) in HSE06-D3(BJ), 0.28 eV (33%) in rev-vdW-DF2, 0.48 eV (56%) in RPBE. Of 5 differences over 0.3 eV between those cases, r²SCAN+rVV10 had the right sign in 3, and was off by 0.45 eV (55%) on average. One reference was measured in supercritical CO₂, and one is our slope through two measured rates. No barrier of a metal precursor, or on a nitride, was checked. As a rough test of energies, one molecule's ligand exchanges in r²SCAN+rVV10 released this share of a whole cycle's measured heat, which includes the film's condensation: 72% for Al₂O₃. RPBE has no dispersion term, so can put a state that dispersion binds, as it does a large adsorbed molecule, far too high. The methods' agreement is therefore also counted without it. A value “on a cluster” is a hybrid's on the slab, corrected to the named method on a cluster that is cut from it, and so isn't independent of that hybrid's."], "members": [{"member": "none", "note": "Its own record lists a doubt.", "r²SCAN+rVV10": -0.76, "CCSD(T) on a cluster": -0.69, "HSE06-D3(BJ)": -0.75, "rev-vdW-DF2": -0.72, "RPBE": -0.36, "ωB97M-V": -0.68}, {"member": "one H₂O from the gas, which passes the proton on", "note": "Its own record lists a doubt.", "r²SCAN+rVV10": -1.26, "CCSD(T) on a cluster": -1.12, "HSE06-D3(BJ)": -1.2, "rev-vdW-DF2": -1.16, "RPBE": -0.59, "ωB97M-V": -1.13}], "agreement": {"margin": 0.03, "all methods but CCSD(T) on a cluster and RPBE": {"on_each_member's_sign": {"agree": 2, "disagree": 0}, "on_each_pair's_order": {"agree": 1, "disagree": 0}}, "all methods": {"on_each_member's_sign": {"agree": 2, "disagree": 0}, "on_each_pair's_order": {"agree": 1, "disagree": 0}}, "HSE06-D3(BJ) against r²SCAN+rVV10": {"on_each_member's_sign": {"agree": 2, "disagree": 0}, "on_each_pair's_order": {"agree": 1, "disagree": 0}, "mean_difference": 0.035, "mean_absolute_difference_as_percent_of_the_mean_size": 3.5, "mean_absolute_difference_in_changes_between_members_as_percent_of_their_mean_size": 10.0}, "rev-vdW-DF2 against r²SCAN+rVV10": {"on_each_member's_sign": {"agree": 2, "disagree": 0}, "on_each_pair's_order": {"agree": 1, "disagree": 0}, "mean_difference": 0.07, "mean_absolute_difference_as_percent_of_the_mean_size": 6.9, "mean_absolute_difference_in_changes_between_members_as_percent_of_their_mean_size": 12.0}, "ωB97M-V against r²SCAN+rVV10": {"on_each_member's_sign": {"agree": 2, "disagree": 0}, "on_each_pair's_order": {"agree": 1, "disagree": 0}, "mean_difference": 0.105, "mean_absolute_difference_as_percent_of_the_mean_size": 10.4, "mean_absolute_difference_in_changes_between_members_as_percent_of_their_mean_size": 10.0}, "CCSD(T) on a cluster against r²SCAN+rVV10": {"on_each_member's_sign": {"agree": 2, "disagree": 0}, "on_each_pair's_order": {"agree": 1, "disagree": 0}, "mean_difference": 0.105, "mean_absolute_difference_as_percent_of_the_mean_size": 10.4, "mean_absolute_difference_in_changes_between_members_as_percent_of_their_mean_size": 14.0}, "RPBE against r²SCAN+rVV10": {"on_each_member's_sign": {"agree": 2, "disagree": 0}, "on_each_pair's_order": {"agree": 1, "disagree": 0}, "mean_difference": 0.535, "mean_absolute_difference_as_percent_of_the_mean_size": 53.0, "mean_absolute_difference_in_changes_between_members_as_percent_of_their_mean_size": 54.0}}}, {"quantity": "the reaction energy, in eV", "methods_and_checks": ["Plane-wave PAW DFT on slabs in the DFT code, with no zero-point terms. A learned potential proposed the structures, r²SCAN+rVV10 converged them, and any other method is a single point on those. This sort of step missed our check against measurements. Against 4 measured apparent activation energies, of silanes with silica's OH and of water with Al–CH₃, with zero-point terms added, r²SCAN+rVV10 was off by 0.27 eV on average (31% of their mean size), and too low in 2. On the same structures the error was 0.26 eV (30%) in HSE06-D3(BJ), 0.28 eV (33%) in rev-vdW-DF2, 0.48 eV (56%) in RPBE. Of 5 differences over 0.3 eV between those cases, r²SCAN+rVV10 had the right sign in 3, and was off by 0.45 eV (55%) on average. One reference was measured in supercritical CO₂, and one is our slope through two measured rates. No barrier of a metal precursor, or on a nitride, was checked. As a rough test of energies, one molecule's ligand exchanges in r²SCAN+rVV10 released this share of a whole cycle's measured heat, which includes the film's condensation: 72% for Al₂O₃. RPBE has no dispersion term, so can put a state that dispersion binds, as it does a large adsorbed molecule, far too high. The methods' agreement is therefore also counted without it. A value “on a cluster” is a hybrid's on the slab, corrected to the named method on a cluster that is cut from it, and so isn't independent of that hybrid's."], "members": [{"member": "none", "note": "Its own record lists a doubt.", "r²SCAN+rVV10": -0.34, "CCSD(T) on a cluster": -0.32, "HSE06-D3(BJ)": -0.27, "rev-vdW-DF2": -0.31, "RPBE": -0.69, "ωB97M-V": -0.32}, {"member": "one H₂O from the gas, which passes the proton on", "note": "Its own record lists a doubt.", "r²SCAN+rVV10": -0.34, "HSE06-D3(BJ)": -0.27, "rev-vdW-DF2": -0.31, "RPBE": -0.69, "ωB97M-V": -0.32}], "agreement": {"margin": 0.03, "all methods but CCSD(T) on a cluster and RPBE": {"on_each_member's_sign": {"agree": 2, "disagree": 0}, "on_each_pair's_order": {"agree": 0, "disagree": 0, "too_close_to_tell": 1}}, "all methods": {"on_each_member's_sign": {"agree": 2, "disagree": 0}, "on_each_pair's_order": {"agree": 0, "disagree": 0, "too_close_to_tell": 1}}, "HSE06-D3(BJ) against r²SCAN+rVV10": {"on_each_member's_sign": {"agree": 2, "disagree": 0}, "on_each_pair's_order": {"agree": 0, "disagree": 0, "too_close_to_tell": 1}, "mean_difference": 0.07, "mean_absolute_difference_as_percent_of_the_mean_size": 20.6, "mean_absolute_difference_in_changes_between_members_as_percent_of_their_mean_size": null}, "rev-vdW-DF2 against r²SCAN+rVV10": {"on_each_member's_sign": {"agree": 2, "disagree": 0}, "on_each_pair's_order": {"agree": 0, "disagree": 0, "too_close_to_tell": 1}, "mean_difference": 0.03, "mean_absolute_difference_as_percent_of_the_mean_size": 8.8, "mean_absolute_difference_in_changes_between_members_as_percent_of_their_mean_size": null}, "ωB97M-V against r²SCAN+rVV10": {"on_each_member's_sign": {"agree": 2, "disagree": 0}, "on_each_pair's_order": {"agree": 0, "disagree": 0, "too_close_to_tell": 1}, "mean_difference": 0.02, "mean_absolute_difference_as_percent_of_the_mean_size": 5.9, "mean_absolute_difference_in_changes_between_members_as_percent_of_their_mean_size": null}, "RPBE against r²SCAN+rVV10": {"on_each_member's_sign": {"agree": 2, "disagree": 0}, "on_each_pair's_order": {"agree": 0, "disagree": 0, "too_close_to_tell": 1}, "mean_difference": -0.35, "mean_absolute_difference_as_percent_of_the_mean_size": 102.9, "mean_absolute_difference_in_changes_between_members_as_percent_of_their_mean_size": null}}}]}